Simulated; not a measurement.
{"step": "cyclo[C(CH2CH3)CH2CH2CHCHCH]* → cyclo[C(CH2CH3)CH2CHCHCHCH]* + H*", "face": "Mo(321)", "about": "Part of a network of reactions for the thermal atomic layer deposition of Mo on itself. The slab was cut from the crystal at rev-vdW-DF2's lattice (a = 3.149 Å), and is 8.2 Å thick, with its lowest 45% of atoms held. It has narrow (110) terraces, between close-packed steps. In rev-vdW-DF2's tests of this slab with Cl, CO and an adatom, a finer k-mesh than the energies' moved an energy of adsorption by up to 0.02 eV (0.9%), a wider cell (where the site was the same) by 0.010 eV (0.5%), and more held layers by 0.007 eV (0.4%), where the percentages are of those energies' mean size.", "method": "Plane-wave PAW DFT in our DFT code. rev-vdW-DF2 made the structures and vibrations, from starts that learned potentials proposed, and r²SCAN+rVV10, optB88-vdW and RPBE are single points on those structures. optB88-vdW is close kin to rev-vdW-DF2, so their agreement shows little, and RPBE has no dispersion, so it binds large fragments too weakly. A star marks what is adsorbed. Each fragment is alone in its cell on a clean face, where a film that grows is crowded and rough. Energies are electronic, with no zero-point energy unless they say so. The slab is Mo66, with its lowest 30 atoms held, in a cell of 1.11 nm² by 25 Å, with a dipole correction. Its k-mesh is 2×2 shifted for structures and 3×3 for energies, which are extrapolated from a Gaussian smearing of 0.2 eV. Each energy had a search for lower electronic states. rev-vdW-DF2's also tested for a magnet, and the other methods have spin only where it found one. Wavenumbers are with the slab held still, so by the reduced mass the stretch of a bond to one of its atoms is too low, by up to about half where that atom is much the lighter. Reactants and products are each at their lowest found, and apart, from runs that aren't among those timed here. Free molecules and solids were relaxed in rev-vdW-DF2 too, in cells and meshes of their own, and each method has one cutoff for them and the slab. Atoms count as bonded within 1.22 times the sum of their covalent radii plus 0.1 Å, and hollows of different stacking aren't told apart.", "search": "The learned potential PET-MAD began 18 scans and 40 guesses with the bonds half made, and refined the lowest, which it also tried at 24 other places. Another learned potential climbed from 32 copies of the lowest tops. DFT tried 4 of the lowest paths, and a lower one may exist. Moves between sites and conformers are taken to be faster than the step. One calculator jumped between all these structures, which is the likely cause of any warning on its trajectory's energy.", "known_errors": ["Against 15 barriers of small molecules on Ru, Rh, Ir and NiAl, derived from measurements (three are those of functionals that match molecular beams, one of them RPBE), the mean absolute error was 0.41 eV (46% of the mean size) in rev-vdW-DF2, 0.50 (55%) in r²SCAN+rVV10, 0.35 (39%) in optB88-vdW and 0.16 (18%) in RPBE. On average rev-vdW-DF2 put the 7 from the gas 0.56 eV (77%) too low, the 5 splittings on the surface 0.29 eV (31%) too low and the 3 recombinations 0.28 eV (22%) too high. In rev-vdW-DF2, 29 differences between them of over 0.2 eV (0.87 on average) were 58% off, and 86% had the right sign. So rev-vdW-DF2 missed our pass mark (0.2 eV and 25%, with differences under 50% off and 85% right in sign). RPBE met it. Trends between faces are barely tested. No measured case had a halogen, a precursor or a large ligand, or was on Mo or a silicide.", "A random 162 steps were searched again on PET-MAD alone, about three times as hard and from another seed. In rev-vdW-DF2 its top was over 0.1 eV lower (about 14% of a typical barrier) in 24, and that much higher in 11. Only 10 of the lower ones were converged saddles that lead to the products, and those were at most 0.5 eV lower.", "As a test of the program alone, VASP made r²SCAN+rVV10 single points on the same structures for 1099 steps of smaller fragments without spin. Its barriers differed from our DFT code's by a mean 0.004 eV (0.6% of their mean size), and by at most 0.03."], "outcome": "The top is a saddle that was converged on DFT's forces, with a negative curvature along its mode. DFT relaxations from its two sides gave the structures before and after it. Those could stop at 0.05 eV/Å, so either may be a shelf and no true minimum.", "top_above_the_reactants_eV": {"rev-vdW-DF2": 0.43, "r²SCAN+rVV10": 0.47, "optB88-vdW": 0.51, "RPBE": 0.58, "range": "0.15 eV, 30% of their mean size (0.08 eV without RPBE)"}, "top_above_the_free_molecule_eV": {"rev-vdW-DF2": -2.55, "r²SCAN+rVV10": -2.93, "optB88-vdW": -2.33, "RPBE": -0.56, "range": "2.37 eV, 113% of their mean size (0.60 eV without RPBE)", "signs": "agree"}, "reaction_energy_eV": {"rev-vdW-DF2": -0.54, "r²SCAN+rVV10": -0.63, "optB88-vdW": -0.5, "RPBE": -0.54, "range": "0.13 eV, 24% of their mean size (0.13 eV without RPBE)", "signs": "agree"}, "rates": {"about": "By transition-state theory, at kT/h over the highest in free energy of the top and the two sides, with no tunnelling, diffusion or count of equivalent paths. Where two fragments meet, a constant is per site, and is to be multiplied by both coverages. The adsorbate's atoms vibrate harmonically on a rigid slab, with imaginary modes and those under 50 cm⁻¹ raised to that, which understates the entropy of what is loosely bound.", "°C": [200, 300, 400], "forward": {"rev-vdW-DF2_zero_point_change_to_the_top_eV": -0.14, "rev-vdW-DF2_prefactor_over_the_top_at_300_°C_per_s": "9.5e+12", "log10_rate_constant_per_s": {"rev-vdW-DF2": [9.8, 10.4, 10.9], "r²SCAN+rVV10": [9.4, 10.1, 10.6], "optB88-vdW": [9.0, 9.8, 10.3], "RPBE": [8.2, 9.1, 9.7], "range": [1.6, 1.3, 1.2], "range_without_RPBE": [0.8, 0.6, 0.6]}}, "backward": {"rev-vdW-DF2_zero_point_change_to_the_top_eV": 0.02, "rev-vdW-DF2_prefactor_over_the_top_at_300_°C_per_s": "1.2e+13", "log10_rate_constant_per_s": {"rev-vdW-DF2": [2.5, 4.4, 5.7], "r²SCAN+rVV10": [1.2, 3.3, 4.8], "optB88-vdW": [2.1, 4.1, 5.5], "RPBE": [0.9, 3.1, 4.6], "range": [1.6, 1.3, 1.1], "range_without_RPBE": [1.3, 1.1, 0.9]}}, "from_the_gas": {"about": "Of an ideal gas that is trapped at every collision, and then either leaves or takes this step, on 15 sites a nm².", "collisions_per_site_and_s_at_10_Pa": [7800.0, 7100.0, 6500.0], "log10_chance_per_collision": {"rev-vdW-DF2": [0.0, 0.0, 0.0], "r²SCAN+rVV10": [0.0, 0.0, 0.0], "optB88-vdW": [0.0, 0.0, 0.0], "RPBE": [0.0, -0.1, -0.4], "range": [0.0, 0.1, 0.4], "range_without_RPBE": [0.0, 0.0, 0.0]}}}, "in_rev-vdW-DF2": {"apart": {"cyclo[C(CH2CH3)CH2CH2CHCHCH]*": "C to 1 Mo (×3); H to 1 Mo; C to 2 Mo (×2)", "cyclo[C(CH2CH3)CH2CHCHCHCH]*": "C to 1 Mo (×4); H to 1 Mo; C to 2 Mo (×2)", "H*": "H to 2 Mo"}, "along_the_path": {"before": {"eV_against_the_top_on_the_structures_mesh": -0.18, "parting_C15–H16_Å": 1.16, "bonded": "H to 1 Mo (×2); C to 2 Mo (×2); C to 1 Mo (×3)"}, "top": {"eV_against_the_top_on_the_structures_mesh": 0.0, "parting_C15–H16_Å": 1.48, "bonded": "C to 2 Mo (×3); C to 1 Mo (×3); H to 1 Mo"}, "after": {"eV_against_the_top_on_the_structures_mesh": -0.72, "parting_C15–H16_Å": 2.48, "bonded": "C to 2 Mo (×3); C to 1 Mo (×3); H to 3 Mo; H to 1 Mo"}}, "at_the_top": {"bonds_to_the_slab_Å": {"C8–Mo(s)": [2.38, 2.44], "C9–Mo(s)": [2.21], "C11–Mo(s)": [2.52, 2.58], "C13–Mo(s)": [2.48, 2.51], "C15–Mo(s)": [2.35], "H16–Mo(s)": [1.81], "C18–Mo(s)": [2.65]}, "own_bonds_Å": {"C1–C5": 1.52, "C5–C8": 1.52, "C8–C9": 1.46, "C9–C11": 1.43, "C11–C13": 1.46, "C13–C15": 1.48, "C8–C18": 1.54, "C15–C18": 1.51}, "bader_charge_e": -1.05, "bader_charges_e": {"C1": 0.02, "C5": 0.03, "C8": -0.27, "C9": -0.2, "C11": -0.18, "C13": -0.24, "C15": -0.13, "C18": -0.01}, "work_function_eV": {"clean": 4.45, "with_it": 3.66}, "d_band_centre_of_the_bonded_atoms_when_clean_eV": -0.18, "largest_move_of_a_slab_atom_Å": 0.11, "wavenumbers_cm-1": "930i 59 87 112 126 139 204 228 244 254 334 357 379 483 498 540 568 623 668 701 746 783 808 864 889 912 938 964 1030 1053 1073 1081 1096 1134 1155 1186 1235 1242 1290 1310 1330 1353 1359 1373 1414 1432 1438 1443 1701 2567 2662 2845 2880 2916 2966 2982 3010 3018 3041 3065", "structure_Å": "C1 0.00 0.00 2.79; H2 0.52 -0.20 1.84; H3 0.24 1.03 3.09; H4 0.41 -0.68 3.56; C5 -1.50 -0.18 2.64; H6 -1.90 0.67 2.01; H7 -2.01 -0.03 3.62; C8 -1.98 -1.50 2.04; C9 -1.17 -2.70 2.21; H10 -0.25 -2.70 2.79; C11 -1.73 -3.95 1.79; H12 -1.20 -4.87 2.08; C13 -3.13 -4.08 1.39; H14 -3.56 -5.08 1.49; C15 -4.06 -2.97 1.68; H16 -5.02 -2.48 0.65; H17 -4.96 -3.34 2.20; C18 -3.48 -1.73 2.31; H19 -4.08 -0.83 1.97; H20 -3.63 -1.72 3.41; Mo(s) -2.82 -0.43 0.08; Mo(s) -0.85 -2.35 0.05; Mo(s) -1.84 -4.72 -0.67; Mo(s) -3.84 -2.88 -0.66"}}, "notes": ["No barrier was sought between the gas and its adsorbed state."], "run_times": ["a search for a fragment's poses with the learned potential PET-MAD (86 atoms): 573 s on 16 vCPUs (AMD EPYC).", "a search for a step's saddles with the learned potential PET-MAD (86 atoms): 624 s on 16 vCPUs (AMD EPYC).", "rev-vdW-DF2 search for a saddle and its ends in our DFT code, with the learned potential PET-MAD choosing the steps, 2 runs (86 atoms): 473 to 891 s each on 16 vCPUs (AMD EPYC).", "rev-vdW-DF2 relaxation of a slab in our DFT code (66 atoms): 29 s on 16 vCPUs (AMD EPYC).", "rev-vdW-DF2 single point on a slab in our DFT code, with a search for lower electronic states, 3 runs (66 to 86 atoms): 16 to 919 s each on 16 vCPUs (AMD EPYC, Intel Xeon).", "r²SCAN+rVV10 single point on a slab in our DFT code, with a search for lower electronic states, 2 runs (66 to 86 atoms): 117 to 303 s each on 16 vCPUs (AMD EPYC, Intel Xeon).", "optB88-vdW single point on a slab in our DFT code, with a search for lower electronic states, 2 runs (66 to 86 atoms): 36 to 56 s each on 16 vCPUs (AMD EPYC).", "RPBE single point on a slab in our DFT code, with a search for lower electronic states, 2 runs (66 to 86 atoms): 34 to 91 s each on 16 vCPUs (AMD EPYC, Intel Xeon).", "searches for saddles and their ends with a learned potential, and not DFT (86 atoms): 22 s on one shared H100.", "rev-vdW-DF2 force constants of an adsorbate by finite differences in our DFT code, 4 runs (86 atoms): 627 to 1,494 s each on 16 vCPUs (AMD EPYC, Intel Xeon)."]}